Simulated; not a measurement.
{"molecule": "ReO2", "what": "How rhenium dioxide ionises, takes up an electron and breaks into ions, in the gas", "formula": "O2Re", "about": "Each species is calculated as one molecule in vacuum, in its lowest form found. Molecules are chosen to fill series, and some have never been made.", "series": ["The ions of MO2, in the gas", "The ions of ReOₙ, in the gas", "The ions of ReO2Fₙ, in the gas", "The ions of ReO2Clₙ, in the gas", "Ions by the loss of O from MO2, in the gas", "Ions by the loss of O from ReOₙ, in the gas", "Ions by the loss of O from ReO2Fₙ, in the gas", "Ions by the loss of O from ReO2Clₙ, in the gas"], "method": {"program": "PySCF 2.15.1, with density fitting. Our own code converges most of its orbitals, by direct minimisation, moves the atoms, and does some of its sums in a faster order.", "structures": "Relaxed in ωB97X-D3(BJ) and def2-TZVP (def2-SVP on C and H past 12 atoms), with core potentials beyond Kr, and with diffuse s and p functions for an anion. Differences of its forces gave the harmonic vibrations. Hirshfeld's charges and spins rest on spherical, spin-restricted Hartree–Fock atoms in their ground configurations, with fractional fillings.", "search": "A neutral's shapes, conformers and spins were searched with the learned potential OrbMol-v2, and then with DFT. Each ion was relaxed in its likely spins, first in def2-SVP, from the neutral's structure, from forms that the potential proposed and, with up to 8 atoms, from stretched and bent ones. It's the lowest form that any start reached, even if its bonds changed. Other isomers weren't searched for, and may lie lower.", "energies": "Differences of single points on those structures, with all electrons and scalar relativity (X2C), in x2c-TZVPPall with diffuse s, p and d functions (on H, x2c-TZVPall with a diffuse s). Each electronic state is the lowest found in ωB97X-D3(BJ), and the other methods start from it. Open shells are unrestricted, and so is a singlet where that was found to lower it. The main method is ωB97M-V, whose VV10 term is added after convergence, and B2GP-PLYP is a double hybrid. Each species has the spin that is lowest in ωB97M-V, unless all three other functionals put another lower. PBE0, and r²SCAN more so, tend to spread a hole or an extra electron too widely, which makes such ions too stable. An anion counts only if it holds its electron, in ωB97M-V and at its own structure, since the energy of one that doesn't depends on the basis.", "CCSD(T)": "On BHandHLYP's determinant of the same state, in x2c-QZVPPall with diffuse s to f functions (on H, x2c-TZVPPall with diffuse s and p). The empty orbitals are cut to the natural ones with fillings over about 10⁻⁴, and MP2 adds the rest. The valence is correlated, with the outer core of groups 1 to 12 and the filled d shell of groups 13 and 14. It isn't extrapolated to a complete basis.", "shared_terms": "Every method's value includes the same spin–orbit shift, from two-component X2C with Boettger's screening, in a split-valence basis, with 30% exact and 70% non-collinear Slater exchange, whose spin part is scaled where a transition metal's spin would otherwise change. In tests that scaling itself lowered a state by up to 0.14 eV (2% of an ionisation energy), and which states had it isn't recorded. The shift can also miss much of a degenerate level's lowering, which matters most in small radicals of heavy metals. Adiabatic values and thresholds are for 0 K, with the same unscaled zero-point energies. Vertical ones have none. An affinity is positive where the anion lies below the neutral."}, "checks_against_measurements": ["On 24 measured vertical ionisation energies of transition metals' compounds (d⁰ and d¹⁰ halides and oxides, metallocenes and two carbonyls), ωB97M-V is off by a mean of 0.22 eV (2.3%), which passes the limit of 5% that was set beforehand, as do its trends. Its mean signed error is -0.7%, and its largest is 0.64 eV. Its differences between related molecules are 32% off, and 27 of the 30 that are clearly not zero have the right sign. The other methods' mean errors are PBE0-D3(BJ) 3.5% on 24, r²SCAN-D4 4.2% on 24, B2GP-PLYP-D3(BJ) 4.2% on 24, CCSD(T) 1.6% on 16.", "On 23 measured adiabatic ionisation energies of transition metals' compounds (small oxides, carbonyls, Cp compounds and three monofluorides), ωB97M-V is off by a mean of 0.22 eV (2.9%), which passes the limit of 5% that was set beforehand, as do its trends. It had no case like this one, so this counts as unchecked.", "On 36 measured adiabatic electron affinities of transition metals' compounds (mostly oxides and carbonyls, with only two halides), ωB97M-V is off by a mean of 0.20 eV (9.8%), which passes the limit of 12% that was set beforehand, as do its trends. It had no case like this one, so this counts as unchecked.", "On 14 measured vertical detachment energies (two thirds of them of metal halides' closed-shell anions), ωB97M-V is off by a mean of 0.13 eV (2.7%), but that is too few to judge. It gave no value for 1 more. Its mean signed error is -2.0%, and its largest is 0.22 eV. Its differences between related molecules are 17% off, and 5 of the 5 that are clearly not zero have the right sign. The other methods' mean errors are PBE0-D3(BJ) 11.1% on 14, r²SCAN-D4 15.0% on 14, B2GP-PLYP-D3(BJ) 5.4% on 14, CCSD(T) 1.2% on 14.", "On 16 measured thresholds of dissociative ionisation (of halomethanes, three hydrides and three carbonyls), ωB97M-V is off by a mean of 0.25 eV (2.1%), which passes the limit of 3% that was set beforehand, as do its trends. It had no case like this one, so this counts as unchecked.", "Vertical affinities and the other thresholds have no check of their own."], "check_of_the_search": "120 of these molecules, of up to 25 atoms, were drawn at random and calculated again from other starts, with twice the search. Of 63 main-group ones, 59 kept their ionisation energies and adiabatic affinity within 0.05 eV (about 0.5% of an ionisation energy), and in 1 a value changed by over 0.2 eV or only one search found the ion. Of 57 with a transition metal, 54 kept their ionisation energies and adiabatic affinity within 0.05 eV (about 0.5% of an ionisation energy), and in none a value changed by over 0.2 eV or only one search found the ion.", "check_in_a_second_code": "Psi4 1.11 repeated ωB97M-V's single points for 56 small molecules drawn at random, from its own first guess and with no search for the electronic state. Of 99 adiabatic ionisation energies and affinities, 88 agree within 0.02 eV (about 0.2% of an ionisation energy, or 1% of an affinity), and 9 differ by over 0.1 eV. In 8 of those Psi4's total energies are the higher, as they would be if it stopped in a higher state. The median difference is 0.3 meV. ", "doubts": ["Some of these results are doubtful; see the notes after them."], "ionisation": {"vertical_ionisation_energy": {"eV": {"ωB97M-V": 9.93, "PBE0-D3(BJ)": 9.91, "r²SCAN-D4": 9.8, "B2GP-PLYP-D3(BJ)": 9.82, "CCSD(T)": 9.66}, "agreement": "They agree on its sign, and span 0.27 eV (3% of ωB97M-V's).", "of_which_eV": {"spin–orbit": 0.01}}, "adiabatic_ionisation_energy": {"eV": {"ωB97M-V": 9.34, "PBE0-D3(BJ)": 9.3, "r²SCAN-D4": 9.18, "B2GP-PLYP-D3(BJ)": 8.96, "CCSD(T)": 9.18}, "agreement": "They agree on its sign, and span 0.38 eV (4% of ωB97M-V's).", "of_which_eV": {"zero-point": 0.01, "spin–orbit": -0.04}}, "the_ion's_relaxation_from_the_neutral's_structure_in_ωB97M-V_eV": -0.56, "the_orbital_that_is_emptied_in_ωB97M-V": {"percent_on": {"Re 6s": 35, "Re 5d": 32, "O 2p": 24, "beyond the free atoms' filled and partly filled shells": 8}, "rms_radius_Å": 1.5, "without_that_electron_it_is_a": "triplet"}}, "attachment": {"vertical_electron_affinity": {"eV": {"ωB97M-V": 2.59, "PBE0-D3(BJ)": 2.35, "r²SCAN-D4": 2.26, "B2GP-PLYP-D3(BJ)": 2.4, "CCSD(T)": 2.41}, "agreement": "They agree on its sign, and span 0.33 eV (13% of ωB97M-V's).", "of_which_eV": {"spin–orbit": 0.05}}, "adiabatic_electron_affinity": {"eV": {"ωB97M-V": 2.61, "PBE0-D3(BJ)": 2.36, "r²SCAN-D4": 2.28, "B2GP-PLYP-D3(BJ)": 2.44, "CCSD(T)": 2.47}, "agreement": "They agree on its sign, and span 0.33 eV (13% of ωB97M-V's).", "of_which_eV": {"zero-point": 0.01, "spin–orbit": 0.04}}, "anion's_vertical_detachment_energy": {"eV": {"ωB97M-V": 2.67, "PBE0-D3(BJ)": 2.42, "r²SCAN-D4": 2.32, "B2GP-PLYP-D3(BJ)": 2.46, "CCSD(T)": 2.47}, "agreement": "They agree on its sign, and span 0.35 eV (13% of ωB97M-V's).", "of_which_eV": {"spin–orbit": 0.06}}, "the_ion's_relaxation_from_the_neutral's_structure_in_ωB97M-V_eV": -0.02, "the_extra_electron's_orbital_in_the_relaxed_anion_in_ωB97M-V": {"percent_on": {"Re 6s": 58, "Re 5d": 36}, "rms_radius_Å": 1.7, "without_that_electron_it_is_a": "quartet"}}, "breaking": {"a_threshold_is": "The least energy that an electron has to bring, for two parts at rest in their lowest forms. An ion can appear later than that, since no barrier or rate of breaking is calculated, and attachment happens only at the molecule's resonances, which aren't calculated either. A negative threshold means that the step gives out energy. To break a bond into neutrals or an ion pair, an electron usually has to excite the molecule first, which can take several eV more than the energy given. Only the breaks that are listed were calculated, and another, such as one within a ligand or the loss of H2 or HX, may need less.", "breaks": [{"parts": [{"species": "ReO", "name": "rhenium monoxide", "spins": {"ReO": "quartet", "ReO⁺": "quintet", "ReO⁻": "quintet"}, "in_ωB97M-V_eV": {"adiabatic ionisation energy": 8.53, "adiabatic electron affinity": 1.71}}, {"species": "O", "name": "oxygen atom", "spins": {"O": "triplet", "O⁺": "quartet", "O⁻": "doublet"}, "in_ωB97M-V_eV": {"adiabatic ionisation energy": 13.79, "adiabatic electron affinity": 1.47}}], "thresholds": [{"bond dissociation energy at 0 K": "ReO2 → ReO + O", "eV": {"ωB97M-V": 6.63, "PBE0-D3(BJ)": 6.86, "r²SCAN-D4": 7.28, "B2GP-PLYP-D3(BJ)": 6.99, "CCSD(T)": 6.8}, "agreement": "They agree on its sign, and span 0.65 eV (10% of ωB97M-V's).", "of_which_eV": {"zero-point": -0.08}}, {"dissociative ionisation": "e⁻ + ReO2 → ReO⁺ + O + 2 e⁻", "eV": {"ωB97M-V": 15.16, "PBE0-D3(BJ)": 15.11, "r²SCAN-D4": 15.51, "B2GP-PLYP-D3(BJ)": 15.66, "CCSD(T)": 15.2}, "agreement": "They agree on its sign, and span 0.55 eV (4% of ωB97M-V's).", "of_which_eV": {"zero-point": -0.08, "spin–orbit": 0.01}, "dissociation_energy_of_ReO2⁺_into_these_in_ωB97M-V_eV": 5.82}, {"dissociative ionisation": "e⁻ + ReO2 → ReO + O⁺ + 2 e⁻", "eV": {"ωB97M-V": 20.41, "PBE0-D3(BJ)": 20.69, "r²SCAN-D4": 20.97, "B2GP-PLYP-D3(BJ)": 20.63, "CCSD(T)": 20.31}, "agreement": "They agree on its sign, and span 0.66 eV (3% of ωB97M-V's).", "of_which_eV": {"zero-point": -0.08}, "dissociation_energy_of_ReO2⁺_into_these_in_ωB97M-V_eV": 11.03}, {"dissociative attachment": "e⁻ + ReO2 → ReO⁻ + O", "eV": {"ωB97M-V": 4.93, "PBE0-D3(BJ)": 5.2, "r²SCAN-D4": 5.67, "B2GP-PLYP-D3(BJ)": 5.42, "CCSD(T)": 5.17}, "agreement": "They agree on its sign, and span 0.74 eV (15% of ωB97M-V's).", "of_which_eV": {"zero-point": -0.09, "spin–orbit": 0.02}, "dissociation_energy_of_ReO2⁻_into_these_in_ωB97M-V_eV": 7.54}, {"dissociative attachment": "e⁻ + ReO2 → ReO + O⁻", "eV": {"ωB97M-V": 5.16, "PBE0-D3(BJ)": 5.5, "r²SCAN-D4": 5.79, "B2GP-PLYP-D3(BJ)": 5.61, "CCSD(T)": 5.41}, "agreement": "They agree on its sign, and span 0.63 eV (12% of ωB97M-V's).", "of_which_eV": {"zero-point": -0.08}, "dissociation_energy_of_ReO2⁻_into_these_in_ωB97M-V_eV": 7.72}, {"ion pair": "e⁻ + ReO2 → ReO⁺ + O⁻ + e⁻", "eV": {"ωB97M-V": 13.69, "PBE0-D3(BJ)": 13.74, "r²SCAN-D4": 14.02, "B2GP-PLYP-D3(BJ)": 14.29, "CCSD(T)": 13.8}, "agreement": "They agree on its sign, and span 0.60 eV (4% of ωB97M-V's).", "of_which_eV": {"zero-point": -0.08, "spin–orbit": 0.01}}]}], "notes": ["In ωB97M-V the lowest dissociative ionisation here is e⁻ + ReO2 → ReO⁺ + O + 2 e⁻, at 15.16 eV. It's the lowest in the other methods too.", "In ωB97M-V the lowest dissociative attachment here is e⁻ + ReO2 → ReO⁻ + O, at 4.93 eV. It's the lowest in the other methods too."]}, "structures": [{"species": "ReO2", "spin": "quartet", "⟨S²⟩_in_ωB97M-V": 3.76, "spins_relaxed": ["doublet", "quartet"], "electronic_energies_of_other_low_spins_over_this_one_eV": {"doublet": {"ωB97M-V": 0.24, "PBE0-D3(BJ)": 0.3, "r²SCAN-D4": 0.15, "B2GP-PLYP-D3(BJ)": 0.21, "note": "This is a mixture of spins (⟨S²⟩ is 1.11 in ωB97M-V), so the pure doublet's gap may differ much."}}, "starts_relaxed": {"by the learned potential": 18, "by DFT": 10}, "in_ωB97X-D3(BJ)": {"parts": [{"part": "Re", "count": 1, "Hirshfeld_charge_e": 0.66, "Hirshfeld_spin": 2.8}, {"part": "O", "count": 2, "distances_Å": {"Re–O": 1.701}, "Hirshfeld_charge_e": -0.33, "Hirshfeld_spin": 0.1}], "angles_degrees": {"O–Re–O": [132]}, "zero_point_energy_eV": 0.144, "harmonic_wavenumbers_cm⁻¹": "268 997 1065", "atoms_Å": "Re 0.000 0.000 0.000; O -0.678 0.350 1.520; O 0.759 -1.392 -0.615"}}, {"species": "ReO2⁺", "spin": "triplet", "⟨S²⟩_in_ωB97M-V": 2.0, "spins_relaxed": ["singlet", "triplet", "quintet"], "electronic_energies_of_other_low_spins_over_this_one_eV": {"singlet": {"ωB97M-V": 0.09, "PBE0-D3(BJ)": 0.15, "r²SCAN-D4": 0.08, "B2GP-PLYP-D3(BJ)": 0.13, "note": "This is a mixture of spins (⟨S²⟩ is 0.76 in ωB97M-V), so the pure singlet's gap may differ much."}}, "starts_relaxed": {"by the learned potential": 40, "by DFT": 15}, "in_ωB97X-D3(BJ)": {"parts": [{"part": "Re", "count": 1, "Hirshfeld_charge_e": 1.24, "Hirshfeld_spin": 1.76}, {"part": "O", "count": 2, "distances_Å": {"Re–O": 1.655}, "Hirshfeld_charge_e": -0.12, "Hirshfeld_spin": 0.12}], "angles_degrees": {"O–Re–O": [112]}, "zero_point_energy_eV": 0.158, "harmonic_wavenumbers_cm⁻¹": "355 1055 1147", "atoms_Å": "Re 0.000 0.000 0.000; O -0.601 0.075 1.540; O 0.680 -1.471 -0.333"}}, {"species": "ReO2⁻", "spin": "triplet", "⟨S²⟩_in_ωB97M-V": 2.01, "spins_relaxed": ["singlet", "triplet", "quintet"], "electronic_energies_of_other_low_spins_over_this_one_eV": {"singlet": {"ωB97M-V": 0.33, "PBE0-D3(BJ)": 0.27, "r²SCAN-D4": 0.07, "B2GP-PLYP-D3(BJ)": 0.28, "note": "This is a mixture of spins (⟨S²⟩ is 1.00 in ωB97M-V), so the pure singlet's gap may differ much. It's probably about twice as large."}}, "starts_relaxed": {"by the learned potential": 40, "by DFT": 15}, "in_ωB97X-D3(BJ)": {"parts": [{"part": "Re", "count": 1, "Hirshfeld_charge_e": -0.07, "Hirshfeld_spin": 1.91}, {"part": "O", "count": 2, "distances_Å": {"Re–O": 1.726}, "Hirshfeld_charge_e": -0.47, "Hirshfeld_spin": 0.04}], "angles_degrees": {"O–Re–O": [135]}, "zero_point_energy_eV": 0.134, "harmonic_wavenumbers_cm⁻¹": "221 934 1011", "atoms_Å": "Re 0.000 0.000 0.000; O -0.691 0.452 1.516; O 0.786 -1.413 -0.602"}}], "notes_on_the_results": {"doubts": ["CCSD(T) is unsure, since its triples move it by 0.67 eV for e⁻ + ReO2 → ReO⁺ + O + 2 e⁻.", "The singlet of ReO2⁺ lies too close to its triplet to be sure of its spin.", "The methods disagree on the spin of ReO: the doublet is lower in r²SCAN-D4, by up to 0.04 eV. The relaxed ReO is taken as the quartet in every method.", "The methods disagree on the spin of ReO: the sextet is lower in PBE0-D3(BJ) and r²SCAN-D4, by up to 0.15 eV. The relaxed ReO is taken as the quartet in every method.", "The run of ReO with spin–orbit coupling didn't converge in its own spin, so its values lack that shift.", "The methods disagree on the spin of ReO⁺: the triplet is lower in B2GP-PLYP-D3(BJ), by up to 0.37 eV. The relaxed ReO⁺ is taken as the quintet in every method.", "The methods disagree on the spin of ReO⁺: the singlet is lower in B2GP-PLYP-D3(BJ), by up to 0.14 eV. The relaxed ReO⁺ is taken as the quintet in every method.", "In the reference determinant of B2GP-PLYP-D3(BJ), ReO2⁺ at the neutral's structure is a mixture of spins (⟨S²⟩ is 2.27, against 2.00 for a pure triplet), which makes B2GP-PLYP-D3(BJ) less sure."]}, "run_times": ["search over shapes, conformers and spins, with the learned potential OrbMol-v2, 2 runs (2 to 3 atoms): 13 s each on 4 vCPUs (AMD EPYC).", "ωB97X-D3(BJ) relaxations of a neutral species, with its vibrations, and its single points in four functionals and with spin–orbit coupling, and its ions at that structure, its Hartree–Fock orbitals and its dipole in small fields, in PySCF, 3 runs (1 to 3 atoms): 36 to 522 s each on 4 vCPUs (AMD EPYC).", "CCSD(T) in a quadruple-zeta basis, in PySCF, 9 runs (2 to 3 atoms): 59 to 251 s each on 8 vCPUs (AMD EPYC, Intel Xeon).", "search over the ions' shapes, conformers and spins, with the learned potential OrbMol-v2 (3 atoms): 18 s on 4 vCPUs (AMD EPYC).", "ωB97X-D3(BJ) relaxations of a cation, with its vibrations, and its single points in four functionals and with spin–orbit coupling, in PySCF, 3 runs (1 to 3 atoms): 7 to 508 s each on 4 vCPUs (AMD EPYC, Intel Xeon).", "ωB97X-D3(BJ) relaxations of an anion, with its vibrations, and its single points in four functionals and with spin–orbit coupling, in PySCF, 3 runs (1 to 3 atoms): 10 to 606 s each on 4 vCPUs (AMD EPYC, Intel Xeon).", "CCSD(T) in a quadruple-zeta basis, in PySCF, 3 runs (1 atoms): 5 to 10 s each on 4 vCPUs (AMD EPYC)."]}